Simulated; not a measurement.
{"material": "amorphous Zn₀.₈Ti₀.₂O₁.₂ on GaN", "family": "amorphous insulators on GaN and silicon carbide", "design": {"channel": "GaN", "host": "Zn", "guest": "Ti", "share": 0.2, "nitrogen": 0}, "what": "one cell of amorphous Zn₀.₈Ti₀.₂O₁.₂", "formula": "Ti12Zn48O72", "method": "Quenched from the melt with the learned potential PET-MAD, which also gave the vibrations, and relaxed with its cell in r²SCAN (our DFT code). The gap with vibrations is from one snapshot, so its difference from the gap at rest is noisy. A gap is at Γ. It passes over one filled level for every 20 anions, and up to as many empty ones that are spread over fewer than ten atoms. The optical permittivity is from r²SCAN in VASP.", "check_against_measurements": {"summary": "Barriers for holes were compared with 18 photoemission values from three groups, mostly of simple oxides on GaN. A change of insulator within one group's values was 0.63 eV off, against 1.03 eV for predicting no change, but among the metal oxides alone it was hardly better than predicting no change. Barriers for electrons failed the same check (1.6 eV off, no better than no change), and oxynitrides, the interface's own dipole and the other properties are unchecked.", "properties": {"barrier for holes": {"bar": "missed, with an error in a change of 0.63 eV, where 0.5 was allowed and predicting no change gives 1.03", "least_change_taken_as_resolved": "0.65 eV"}}, "failed": {"barrier for electrons": "an error in a change of 1.63 eV, against a bar of 0.50 and 1.60 for predicting no change"}}, "known_limit": "Against 12 measured cases on GaN and SiC, ten of this method's conduction edges were within about 0.8 eV, as often high as low. MgO's was about 3 eV too low, and that of an oxide of Al and Ti 1.5 eV too high. So a change in the barrier for electrons between insulators was no better than predicting none.", "caveats": ["By our own rule, a cell is partly crystallised if its cations' strongest Bragg peak is over half a perfect crystal's. Glassy ones have 0.15 to 0.4 of it, and some lie between.", "The hybrid's gaps of these glasses can miss those of real films by about 2 eV either way. Silica's is 9.9 eV against a measured 8.9 (Afanas'ev and Stesmans, 2000), and MgO's barriers on GaN are 2.3 eV for holes and 0.1 for electrons, against a measured 1.2 and 2.8 (Supardan and colleagues, 2019)."], "quench_ps": 15.3, "partly_crystallised": false, "density_g_cm3": 4.808, "optical_permittivity_zz": 4.059, "gap_ev": {"r2scan": 2.25, "hse06": 3.477, "dielectric_dependent_pbe0": 4.171, "dielectric_dependent_pbe0_with_vibrations": 3.972}, "cations": {"Ti": {"anions_around": 5.083, "median_bond_angstrom": 1.885}, "Zn": {"anions_around": 4.0, "median_bond_angstrom": 1.975}}, "largest_force_left_ev_angstrom": 0.148, "structure_from_learned_potential": {"lattice_angstrom": [[12.018, 0.0, 0.0], [0.0, 12.018, 0.0], [0.0, 0.0, 12.018]], "sites_fractional": [["Zn", 0.4431, 0.6558, 0.7294], ["O", 0.6245, 0.591, 0.2387], ["Zn", 0.6347, 0.627, 0.9518], ["Zn", 0.6743, 0.917, 0.1202], ["O", 0.62, 0.2752, 0.8036], ["O", 0.4259, 0.1373, 0.7025], ["Ti", 0.141, 0.5648, 0.9489], ["O", 0.1613, 0.129, 0.3278], ["O", 0.1616, 0.8034, 0.2175], ["O", 0.0837, 0.8208, 0.6828], ["Zn", 0.9907, 0.8241, 0.2265], ["Zn", 0.1503, 0.3293, 0.619], ["Zn", 0.0044, 0.3847, 0.7991], ["O", 0.8989, 0.0156, 0.7494], ["O", 0.2539, 0.8722, 0.4319], ["O", 0.8818, 0.3732, 0.9082], ["Zn", 0.026, 0.0566, 0.127], ["Zn", 0.4214, 0.5001, 0.341], ["O", 0.0972, 0.6828, 0.469], ["O", 0.0153, 0.9674, 0.5236], ["Zn", 0.5242, 0.0157, 0.7117], ["Zn", 0.5937, 0.4598, 0.1489], ["Zn", 0.2065, 0.7233, 0.7319], ["O", 0.2934, 0.5888, 0.337], ["Zn", 0.5164, 0.7196, 0.2475], ["Zn", 0.7055, 0.7444, 0.7092], ["Zn", 0.0441, 0.9749, 0.6986], ["O", 0.499, 0.7462, 0.4151], ["O", 0.7892, 0.6302, 0.0443], ["O", 0.1452, 0.7044, 0.8841], ["Zn", 0.2017, 0.4603, 0.3662], ["Zn", 0.5153, 0.0569, 0.2682], ["O", 0.0544, 0.5201, 0.0569], ["O", 0.5768, 0.997, 0.4005], ["Zn", 0.8226, 0.5155, 0.9252], ["O", 0.8566, 0.729, 0.648], ["O", 0.3947, 0.733, 0.1455], ["O", 0.2951, 0.1123, 0.9432], ["O", 0.9265, 0.5326, 0.4926], ["Zn", 0.4051, 0.6376, 0.0124], ["O", 0.3859, 0.5082, 0.753], ["O", 0.8348, 0.1507, 0.9358], ["O", 0.2813, 0.2653, 0.1606], ["O", 0.5488, 0.4763, 0.4324], ["O", 0.5579, 0.8863, 0.0206], ["Zn", 0.3973, 0.1969, 0.8456], ["Ti", 0.4197, 0.2727, 0.2624], ["Zn", 0.5547, 0.4015, 0.9198], ["O", 0.0476, 0.9997, 0.9807], ["O", 0.9188, 0.6245, 0.8593], ["Zn", 0.7405, 0.2789, 0.9187], ["Zn", 0.0772, 0.0871, 0.4502], ["Zn", 0.8882, 0.9972, 0.9235], ["O", 0.3391, 0.9771, 0.1914], ["Ti", 0.3002, 0.4165, 0.8233], ["Ti", 0.069, 0.5503, 0.5565], ["Zn", 0.276, 0.0079, 0.3398], ["O", 0.2871, 0.5258, 0.9889], ["O", 0.585, 0.2948, 0.2937], ["Zn", 0.9034, 0.1735, 0.7791], ["O", 0.0407, 0.2273, 0.8436], ["Zn", 0.9582, 0.2571, 0.9923], ["O", 0.974, 0.7585, 0.0775], ["O", 0.4412, 0.9327, 0.8249], ["O", 0.7205, 0.6732, 0.4315], ["Ti", 0.9696, 0.7177, 0.7517], ["Ti", 0.5525, 0.8435, 0.882], ["O", 0.145, 0.457, 0.8421], ["O", 0.9409, 0.8313, 0.8611], ["O", 0.8916, 0.7873, 0.3524], ["Ti", 0.6726, 0.2478, 0.6635], ["Ti", 0.6472, 0.3547, 0.4229], ["O", 0.8039, 0.8973, 0.0258], ["Zn", 0.9275, 0.4498, 0.3424], ["Zn", 0.2953, 0.9593, 0.871], ["O", 0.866, 0.5752, 0.2581], ["O", 0.9594, 0.9833, 0.2469], ["O", 0.0713, 0.391, 0.3127], ["O", 0.6843, 0.3979, 0.5959], ["O", 0.6749, 0.4979, 0.8528], ["O", 0.474, 0.7103, 0.881], ["Zn", 0.1169, 0.836, 0.5228], ["Zn", 0.1367, 0.1144, 0.8964], ["O", 0.3327, 0.35, 0.3721], ["Zn", 0.2717, 0.218, 0.4343], ["O", 0.3363, 0.7398, 0.6473], ["Zn", 0.082, 0.8354, 0.9712], ["Ti", 0.6808, 0.0697, 0.4833], ["O", 0.2641, 0.2987, 0.7359], ["Zn", 0.5789, 0.6196, 0.4919], ["Zn", 0.3363, 0.3931, 0.0723], ["Zn", 0.9397, 0.6, 0.1209], ["O", 0.6551, 0.3386, 0.0485], ["Zn", 0.7684, 0.9597, 0.6835], ["O", 0.0757, 0.6133, 0.6913], ["O", 0.7953, 0.3703, 0.4022], ["Ti", 0.2873, 0.8429, 0.1378], ["Ti", 0.7479, 0.6702, 0.2821], ["O", 0.5906, 0.644, 0.6515], ["Zn", 0.8791, 0.6883, 0.4847], ["Zn", 0.6464, 0.5034, 0.7018], ["Zn", 0.6384, 0.8414, 0.4151], ["O", 0.5281, 0.5354, 0.0206], ["O", 0.6812, 0.0678, 0.1861], ["O", 0.1747, 0.1809, 0.5534], ["O", 0.7405, 0.9147, 0.5253], ["Zn", 0.8203, 0.0531, 0.2516], ["Zn", 0.6356, 0.2123, 0.1377], ["O", 0.8211, 0.2499, 0.6684], ["Zn", 0.8831, 0.9263, 0.4377], ["O", 0.39, 0.1381, 0.3528], ["O", 0.8102, 0.0867, 0.4092], ["O", 0.4778, 0.1649, 0.1506], ["O", 0.4398, 0.4197, 0.1945], ["O", 0.0037, 0.3969, 0.6405], ["Zn", 0.2697, 0.1308, 0.6747], ["O", 0.1854, 0.0239, 0.7617], ["O", 0.2467, 0.8682, 0.9979], ["O", 0.1861, 0.4618, 0.5298], ["Ti", 0.8445, 0.7635, 0.9687], ["O", 0.6259, 0.2206, 0.5016], ["O", 0.4011, 0.3384, 0.9239], ["Zn", 0.8584, 0.3866, 0.5645], ["Zn", 0.2029, 0.7154, 0.3465], ["Zn", 0.1272, 0.2673, 0.2283], ["O", 0.7056, 0.7503, 0.8778], ["O", 0.0233, 0.2119, 0.1231], ["Zn", 0.3319, 0.1175, 0.0958], ["Zn", 0.3699, 0.7825, 0.5013], ["O", 0.6675, 0.8094, 0.2466], ["O", 0.632, 0.8908, 0.7405], ["O", 0.664, 0.0866, 0.6461]]}, "structure_after_r2scan": {"lattice_angstrom": [[11.348, -0.148, -0.001], [-0.148, 12.508, 0.043], [-0.001, 0.043, 11.838]], "sites_fractional": [["Zn", 0.4416, 0.6631, 0.7324], ["O", 0.6269, 0.5914, 0.2445], ["Zn", 0.6621, 0.5974, 0.934], ["Zn", 0.6892, 0.9168, 0.1341], ["O", 0.5734, 0.2399, 0.8242], ["O", 0.4416, 0.1305, 0.6775], ["Ti", 0.1309, 0.5688, 0.935], ["O", 0.1385, 0.1076, 0.3005], ["O", 0.182, 0.8276, 0.2245], ["O", 0.0945, 0.8276, 0.6797], ["Zn", 0.0005, 0.8313, 0.2244], ["Zn", 0.1461, 0.3324, 0.5879], ["Zn", 0.0099, 0.3513, 0.8083], ["O", 0.8913, 0.0113, 0.7647], ["O", 0.2871, 0.9299, 0.4618], ["O", 0.8805, 0.3651, 0.9188], ["Zn", 0.0477, 0.051, 0.162], ["Zn", 0.4132, 0.497, 0.3257], ["O", 0.1964, 0.7153, 0.4667], ["O", 0.0188, 0.9689, 0.5202], ["Zn", 0.5207, 0.988, 0.6971], ["Zn", 0.6085, 0.4634, 0.1507], ["Zn", 0.2307, 0.7559, 0.7444], ["O", 0.267, 0.5596, 0.288], ["Zn", 0.5309, 0.7208, 0.2411], ["Zn", 0.7061, 0.7262, 0.7086], ["Zn", 0.0388, 0.973, 0.6944], ["O", 0.5007, 0.7522, 0.4124], ["O", 0.8027, 0.6225, 0.0437], ["O", 0.1572, 0.7095, 0.885], ["Zn", 0.1881, 0.438, 0.3558], ["Zn", 0.5251, 0.0692, 0.2479], ["O", 0.039, 0.5188, 0.0502], ["O", 0.5955, 0.0106, 0.3845], ["Zn", 0.8779, 0.5049, 0.9665], ["O", 0.8679, 0.7218, 0.655], ["O", 0.3919, 0.736, 0.1551], ["O", 0.2994, 0.118, 0.9393], ["O", 0.9893, 0.5638, 0.481], ["Zn", 0.4053, 0.6415, 0.0199], ["O", 0.3918, 0.5112, 0.7439], ["O", 0.7855, 0.1394, 0.9505], ["O", 0.2395, 0.2695, 0.1403], ["O", 0.5305, 0.4872, 0.4389], ["O", 0.562, 0.8661, 0.0366], ["Zn", 0.4185, 0.1941, 0.8589], ["Ti", 0.4425, 0.2825, 0.2514], ["Zn", 0.5297, 0.406, 0.9494], ["O", 0.0482, 0.0029, 0.0055], ["O", 0.9473, 0.6116, 0.8595], ["Zn", 0.721, 0.3278, 0.8674], ["Zn", 0.0358, 0.1032, 0.4391], ["Zn", 0.8815, 0.0053, 0.9439], ["O", 0.3648, 0.9921, 0.1842], ["Ti", 0.2953, 0.408, 0.8007], ["Ti", 0.133, 0.5899, 0.539], ["Zn", 0.2828, 0.0179, 0.3341], ["O", 0.2721, 0.5418, 0.003], ["O", 0.5873, 0.3175, 0.309], ["Zn", 0.857, 0.1599, 0.7889], ["O", 0.0107, 0.204, 0.8664], ["Zn", 0.9165, 0.2359, 0.0086], ["O", 0.9891, 0.7541, 0.0833], ["O", 0.4658, 0.9543, 0.846], ["O", 0.7308, 0.6604, 0.444], ["Ti", 0.9933, 0.7113, 0.7536], ["Ti", 0.5565, 0.8369, 0.8916], ["O", 0.1437, 0.4494, 0.8399], ["O", 0.9542, 0.8196, 0.8619], ["O", 0.9133, 0.7664, 0.3526], ["Ti", 0.5935, 0.2135, 0.6661], ["Ti", 0.6207, 0.3639, 0.455], ["O", 0.8097, 0.8841, 0.024], ["Zn", 0.9204, 0.4523, 0.3761], ["Zn", 0.3038, 0.973, 0.8653], ["O", 0.8698, 0.5613, 0.269], ["O", 0.9322, 0.9688, 0.255], ["O", 0.0456, 0.3593, 0.3383], ["O", 0.564, 0.353, 0.612], ["O", 0.6521, 0.4693, 0.8377], ["O", 0.4534, 0.7231, 0.8844], ["Zn", 0.1444, 0.8645, 0.5208], ["Zn", 0.1311, 0.1095, 0.8984], ["O", 0.3302, 0.3454, 0.3575], ["Zn", 0.2678, 0.2129, 0.4125], ["O", 0.3664, 0.779, 0.6589], ["Zn", 0.0902, 0.8428, 0.9743], ["Ti", 0.701, 0.0787, 0.4765], ["O", 0.2662, 0.2959, 0.7114], ["Zn", 0.5701, 0.6276, 0.492], ["Zn", 0.298, 0.4027, 0.075], ["Zn", 0.9587, 0.6116, 0.1467], ["O", 0.6575, 0.3456, 0.0459], ["Zn", 0.7715, 0.9436, 0.6745], ["O", 0.1133, 0.6242, 0.6848], ["O", 0.7778, 0.4006, 0.4635], ["Ti", 0.3114, 0.8614, 0.1329], ["Ti", 0.7605, 0.6663, 0.2963], ["O", 0.588, 0.627, 0.6539], ["Zn", 0.892, 0.6872, 0.4979], ["Zn", 0.5617, 0.4776, 0.7019], ["Zn", 0.6351, 0.8576, 0.4104], ["O", 0.5352, 0.5474, 0.0238], ["O", 0.6859, 0.0702, 0.1717], ["O", 0.1636, 0.1838, 0.5319], ["O", 0.7576, 0.9216, 0.5087], ["Zn", 0.8338, 0.1035, 0.2481], ["Zn", 0.6584, 0.1895, 0.0624], ["O", 0.7613, 0.2577, 0.7063], ["Zn", 0.8975, 0.9143, 0.4135], ["O", 0.3958, 0.1492, 0.3332], ["O", 0.8477, 0.1187, 0.4151], ["O", 0.4863, 0.1898, 0.1307], ["O", 0.4357, 0.4172, 0.1779], ["O", 0.9959, 0.3531, 0.6496], ["Zn", 0.2691, 0.1388, 0.6587], ["O", 0.1882, 0.0333, 0.757], ["O", 0.2577, 0.8805, 0.9933], ["O", 0.2076, 0.4663, 0.5235], ["Ti", 0.8517, 0.7572, 0.9691], ["O", 0.6323, 0.2112, 0.4953], ["O", 0.3732, 0.3479, 0.9221], ["Zn", 0.8465, 0.3393, 0.5932], ["Zn", 0.2268, 0.7004, 0.3037], ["Zn", 0.0934, 0.2603, 0.2253], ["O", 0.707, 0.7377, 0.8792], ["O", 0.9531, 0.1889, 0.1572], ["Zn", 0.3244, 0.14, 0.0968], ["Zn", 0.3695, 0.8027, 0.4989], ["O", 0.6844, 0.8046, 0.2551], ["O", 0.6317, 0.867, 0.7297], ["O", 0.6634, 0.0703, 0.6368]]}, "run_times": ["r²SCAN and HSE06 on the channel's crystal in our DFT code (4 atoms): 11 s on 16 vCPUs (Intel Xeon).", "melt, quench and vibrations of the glass with PET-MAD, 6 runs (132 atoms): 2,173 to 2,420 s each on 4 vCPUs (AMD EPYC).", "r²SCAN relaxation of the glass in our DFT code, 6 runs (132 atoms): 250 to 1,624 s each on 16 vCPUs (AMD EPYC, Intel Xeon).", "levels of the glass in our DFT code, once with HSE06 and twice with dielectric-dependent PBE0, 6 runs (132 atoms): 538 to 2,288 s each on 16 vCPUs (AMD EPYC, Intel Xeon).", "melt and quench of the insulator on the channel with PET-MAD, 10 runs (309 atoms): 741 to 1,540 s each on 16 vCPUs (AMD EPYC, Intel Xeon).", "r²SCAN relaxation of the stack in our DFT code, 10 runs (399 atoms): 475 to 1,483 s each on 16 vCPUs (AMD EPYC, Intel Xeon)."]}